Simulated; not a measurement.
{"formula": "Y2Pt3AuAl4", "space_group": "P-4m2", "property": "Bader charges", "method": {"name": "r²SCAN, with Bader's analysis of the density", "program": "our DFT code", "known_error": "In our tests on over 100 crystals, our DFT code's and VASP's mean charges of an element differed by 0.01 e in the median, and by about 0.3 e at most, in perchlorates, where our DFT code's match a calculation with all the electrons."}, "notes": ["Sites are numbered by element in the order of the structure's list, and are given only where an element's atoms differ by 0.05 e or more.", "A Bader charge is not an oxidation state: in a salt it's usually smaller, and in an alloy it also counts how the atoms share the space.", "Our own script averages the atoms' charges, and gives any maximum of the density on a bond between two like atoms of a non-metal or metalloid to those atoms.", "Electrons between the atoms, as in an electride, count as an atom's unless the density has a maximum there.", "The values leave out spin–orbit coupling."], "values": {"mean_charges_e": {"Y": 1.81, "Pt": -3.08, "Au": -1.75, "Al": 1.84}, "charges_of_unlike_sites_e": {"Pt1": -2.11, "Pt2": -3.57}, "mean_basin_volumes_Å3": {"Y": 15.8, "Pt": 33.1, "Au": 26.7, "Al": 7.1}}, "structure": {"cell": {"a": 4.243, "c": 10.339}, "sites": [["Y", "2g", 0, 0.5, 0.2557], ["Pt", "1a", 0, 0, 0], ["Pt", "2g", 0, 0.5, 0.6326], ["Au", "1b", 0.5, 0.5, 0], ["Al", "1c", 0.5, 0.5, 0.5], ["Al", "1d", 0, 0, 0.5], ["Al", "2g", 0, 0.5, 0.8667]], "relaxed_in": "r²SCAN", "starting_structure": "a calculated one from the Alexandria database"}, "ground_state": {"method": "r²SCAN", "program": "our DFT code", "energy_above_hull_meV_per_atom": 37, "magnetic_order": "none"}, "run_times": {"this_property": ["Our DFT code, r²SCAN single point with Bader charges (10 atoms, 486 k-points): 42 s on 4 vCPUs (AMD EPYC)."]}}